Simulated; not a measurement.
{"formula": "SrCu2Te2", "space_group": "P-3m1", "property": "refractive index and optical absorption", "method": {"name": "r²SCAN+rVV10 by independent particles, moved to HSE06's gap, without excitons, local fields, phonons or spin–orbit coupling", "program": "dft", "known_error": "In our tests on 54 crystals with direct gaps over 1.2 eV, it missed the refractive index measured below the gap by 3% on average, while Abbe numbers were about a quarter too high, and absorption near the edge was often only half the measured."}, "notes": ["If p, d or f levels of Te form a band edge, spin–orbit coupling mixes them, which can brighten a weak or forbidden transition, though not one that parity forbids, and can shrink the spread between polarisations.", "The onsets share the error of HSE06's gap. In our tests on 80 compounds of Cu or Ag, HSE06 missed the measured gap by 0.35 eV on average, and was usually too narrow.", "The remaining notes are on the crystal's structure and ground state.", "r²SCAN+rVV10 puts Cu's and Ag's filled d levels too high, so such a compound's gap is typically 0.6 to 1.1 eV too narrow, and can close.", "With spin–orbit coupling a gap in r²SCAN+rVV10 is usually too narrow, so it needn't be nearer the real one than the gap without."], "caution": "Some of these results are doubtful; see the notes after them.", "structure": {"cell": {"a": 4.41, "c": 7.433}, "sites": [["Sr", "1a", 0, 0, 0], ["Cu", "2d", "1/3", "2/3", 0.3614], ["Te", "2d", "1/3", "2/3", 0.7246]], "relaxed_in": "r²SCAN+rVV10", "starting_structure": "a calculated one from the Alexandria database"}, "values": {"refractive_index_at_long_wavelengths": 2.87, "electronic_permittivity": 8.26, "refractive_index_at_589_nm": 3.28, "refractive_index_at_589_nm_by_polarisation": {"across c": 3.27, "along c": 3.29}, "birefringence_at_long_wavelengths": 0.007, "birefringence_at_589_nm": 0.011, "abbe_number": null, "onset_of_direct_absorption_at_1_per_μm_eV": 2.31, "onset_above_band_gap_eV": 0.56, "onset_of_direct_absorption_at_10_per_μm_eV": 2.89, "direct_absorption_at_589_nm_per_μm": 0.12, "efficiency_of_an_ideal_solar_cell_0.5_μm_thick_by_direct_absorption_percent": 12.6}, "ground_state": {"method": "r²SCAN+rVV10", "program": "dft", "energy_above_hull_meV_per_atom": 98, "magnetic_order": "none"}, "notes_on_the_results": {"notes": ["Every transition is moved up by 0.80 eV, which makes the least direct gap 2.00 eV, as in HSE06. The band gap in HSE06 is 1.75 eV, and without phonons nothing is absorbed between the two.", "The transition across r²SCAN+rVV10's least direct gap, at Γ, is forbidden or nearly so: its Kane energy 2|p|²/m is under 0.01 eV. The first transition at that point whose mean Kane energy is 1 eV or more lies 0.29 eV higher.", "Direct absorption that is under 1 per μm, but can still matter in a thick piece, begins at the least direct gap of 2.00 eV.", "Some polarisation reaches 1 per μm at 2.28 eV, and at 2.45 eV all of them do, a spread of 0.17 eV. By axis, it is first reached at 2.28 eV across c and 2.45 eV along c.", "Up to 9 eV, the mean ε₂, smoothed by 0.1 eV, has peaks of 12 at 3.2 eV, 12 at 4.0 eV and 9.4 at 7.0 eV.", "Light of 589 nm lies above the direct gap, so the index there is the real part of a complex one, which we haven't tested and which can change fast with the wavelength. The mean index rises by 0.4536 from 656 to 486 nm, for an Abbe number of 5.0, which doesn't count, since the crystal absorbs at or near those wavelengths.", "Sunlight (AM1.5G) offers 21.1 mA/cm² above the band gap of 1.75 eV, of which a film 500 nm thick on a mirror, with no reflection at its front, absorbs 9.6 by direct transitions. With only the radiative loss of a perfect absorber with that gap, a film's efficiency would be 12.6%.", "Spin–orbit coupling, which is left out, narrows the least direct gap by 0.22 eV, and may move the onsets by as much. The absorption at 589 nm could then be much stronger.", "The remaining notes are on the crystal's structure and ground state.", "Another structure of this formula, one built by analogy in space group Pnma, lies 39 meV per atom below the crystal."]}, "run_times": {"this_property": ["HSE06 single point (5 atoms, 144 k-points): 13 s on 16 vCPUs (AMD EPYC).", "r²SCAN+rVV10 single point with independent-particle optics (5 atoms, 196 k-points, 69 bands, k·p interpolation between the k-points): 37 s on 4 vCPUs (AMD EPYC).", "r²SCAN+rVV10 single point with independent-particle optics (5 atoms, 196 k-points, 1 k-point for the optics, 14 empty bands): 14 s on 4 vCPUs (AMD EPYC).", "Together these used 6.9 vCPU-minutes."]}}